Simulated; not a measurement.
{"formula": "Ag3ZnSn", "space_group": "P2_1/m", "property": "Mössbauer parameters", "of": {"nucleus": "119Sn"}, "method": {"name": "r²SCAN", "program": "dft", "known_error": "In our tests its isomer shifts missed 27 measured ones by 0.12 mm/s on average, and its splittings were typically a quarter off, and too large for tin(II)."}, "notes": ["The parameters are for atoms at rest. Velocities are for the γ ray of 23.87 keV. The splitting has the sign of eQVzz, for the excited level's tabulated quadrupole moment Q of −132 mb (Stone, IAEA, INDC(NDS)-0833, 2021).", "The isomer shift is against CaSnO₃ or SnO₂, from the density at the nucleus by a straight line that is fitted to the measured shifts of 27 sites. How well it ranks similar crystals hasn't been tested.", "Spin–orbit coupling is left out, which can move the gradients at and beside Sn. In our tests it moved some heavy elements' by next to nothing, and Bi's in Bi₂Se₃ by over half.", "The remaining notes are on the crystal's structure and ground state.", "r²SCAN puts grey tin, the reference for Sn, about 0.1 eV per atom too far below white tin, the metal (against the real difference in Mehl et al., arXiv:2010.07168). So a metal's formation energy can be about 0.1 eV too high for each Sn atom, as our fit to measured intermetallics also finds, with a wide scatter. That changes its energy above the hull only where elemental Sn is a competing phase."], "structure": {"cell": {"a": 6.751, "b": 4.206, "c": 6.876, "beta": 106.39}, "sites": [["Ag", "2e", 0.0014, 0.25, 0.3532], ["Ag", "2e", 0.326, 0.25, 0.1673], ["Ag", "2e", 0.6647, 0.25, 0.5337], ["Zn", "2e", 0.9555, 0.25, 0.8892], ["Sn", "2e", 0.3504, 0.25, 0.7652]], "relaxed_in": "r²SCAN", "starting_structure": "a calculated one from the Alexandria database"}, "values": {"sites": {"Sn": {"isomer_shift_mm_per_s": 2.28, "quadrupole_splitting_mm_per_s": 0.61, "Vzz_1e21_V_per_m2": -7.21, "asymmetry": 0.27, "Vzz_axis": "at 23° to its shortest bond (to Ag)"}}}, "ground_state": {"method": "r²SCAN", "program": "dft", "energy_above_hull_meV_per_atom": 60, "magnetic_order": "none"}, "notes_on_the_results": {"notes": ["By Löwdin's projections, Sn's valence shell holds 1.72 s and 3.17 p electrons, of which the p orbital along the axis of Vzz holds 1.15 electrons, and the two across it 1.01 each on average. These counts move charge from anions to cations, so they compare only between sites with like neighbours, and to about 0.03 electron. In our tests an imbalance of under 0.2 electron followed the gradient poorly. In a few test crystals an s electron was worth about +3.6 mm/s of shift, and a p electron −0.4."]}, "run_times": {"this_property": ["r²SCAN single point with electric field gradients, 2 runs (10 atoms): 23 s (960 k-points) and 71 s (2,112 k-points) on 16 vCPUs (Intel Xeon).", "r²SCAN single point (10 atoms, 480 k-points): 22 s on 16 vCPUs (Intel Xeon).", "Together these used 31 vCPU-minutes."]}}